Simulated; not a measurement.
{"formula": "Ba2SrIn2O6", "space_group": "I4/mmm", "property": "large polarons", "method": {"name": "r²SCAN, by Fröhlich's model and Feynman's solution of it, from the band masses, the Born charges and the vibrations at Γ", "program": "dft", "known_error": "In our tests on six simple semiconductors and halides, the electrons' coupling lay within 20% of the value that follows from measurements in five (listed by Devreese, arXiv:cond-mat/0004497) and was half of it in CuCl (whose measured phonon we took from memory), and holes, edges of d or f bands and compounds of Pb, Bi or Po weren't tested."}, "notes": ["Spin–orbit coupling is left out. Where an edge is made of the levels of In, other than s levels, it can change that carrier's mass severalfold, and the other values change with the mass.", "Masses are in electron masses, at the polar phonons' energy from each band edge, and α is the Fröhlich coupling. The model leaves out short-range forces, which can trap a carrier whatever its α.", "Here k is in the reciprocal vectors of the cell that is given.", "The remaining notes are on the crystal's structure and ground state.", "The gap of an oxide of Zn, Cd, In or tetravalent Sn in r²SCAN is often half the real one."], "caution": "Some of these results are doubtful; see the notes after them.", "structure": {"cell": {"a": 4.164, "c": 21.046}, "sites": [["Ba", "4e", 0, 0, 0.1814], ["Sr", "2a", 0, 0, 0], ["In", "4e", 0, 0, 0.4033], ["O", "4e", 0, 0, 0.3038], ["O", "8g", 0, 0.5, 0.0775]], "relaxed_in": "r²SCAN", "starting_structure": "a calculated one, made by putting other elements into a structure from the Materials Project or the Crystallography Open Database and relaxing it with the learned potential PET-OMat"}, "values": {"electron_frohlich_coupling": 2.04, "electron_polaron_binding_meV": 97, "electron_polaron_mass_m_e": 0.54, "hole_frohlich_coupling": null, "hole_polaron_binding_meV": null, "hole_polaron_mass_m_e": null, "mean_longitudinal_polar_phonon_meV": 46}, "ground_state": {"method": "r²SCAN", "program": "dft", "energy_above_hull_meV_per_atom": 0, "magnetic_order": "none"}, "notes_on_the_results": {"notes": ["ε∞ is 4.14 and ε₀ is 20.9, and 1/ε∞ − 1/ε₀, as a mean over directions, is 0.193. The longitudinal polar modes that screen most lie between 22 and 78 meV. One mean stands for them only roughly.", "Electrons, at Γ: the conductivity mass is 0.35, and α uses ⟨√m⟩² = 0.36. Summed over the polar modes, α is 2.04, and with a mean phonon of 46 meV the length √(ħ/2mω) is 15.1 Å. The polaron is bound by 97.2 meV, and its mass is 0.54.", "Holes, at the zone-boundary point k = (0.5, 0.5, 0.5): by our interpolation, one of their bands is flat, or curves the other way, in some direction, so no mass is given, and the model isn't applied.", "Each band within 0.12 eV of an edge is calculated out to 0.4 Å⁻¹ from it, and interpolated smoothly between the calculated directions. The conductivity mass is from the carriers' mean squared speed in those bands, by Boltzmann's weights. Their kT is set to two fifths of the phonons' energy, so that a parabolic band's current would be carried at that energy.", "For the coupling and the range of masses, a band is taken as a parabola in each direction, which understates α and the polaron's mass where it flattens further out. Where it doesn't reach the phonons' energy, the parabola is fitted where it comes nearest to that, and is rough. In the coupling, a split-off band counts by its Boltzmann factor at 300 K, or is left out if it's over 0.04 eV away and flat in some direction. A polaron's mass is the conductivity mass times the factor that Feynman's whole solution gives for the ellipsoid that best fits its band.", "With so narrow a calculated gap, ε∞ and a light band's mass can be far off, and the polarons' values with them."]}, "run_times": {"this_property": ["r²SCAN DFPT Γ-point phonons, permittivity and Born charges with their ground state (11 atoms, 100 k-points, further k-points of its own for the field's response): 29 s on 16 vCPUs (AMD EPYC).", "r²SCAN single point with band energies, 2 runs (11 atoms, 64 k-points, bands at 49 k-points): 14 to 15 s each on 4 vCPUs (AMD EPYC).", "r²SCAN single point with band energies (11 atoms, 64 k-points, bands at 169 k-points): 27 s on 4 vCPUs (Intel Xeon).", "Together these used 11 vCPU-minutes."]}}